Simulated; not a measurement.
{"formula": "Sr4NiRh3O12", "space_group": "Im-3m", "property": "band gap", "method": {"name": "HSE06, without phonons or spin–orbit coupling", "program": "dft", "known_error": "In our tests HSE06 left no gap in two magnets that are measured to have one of about 1 eV or more."}, "notes": ["The calculation keeps the crystal's symmetry, so it could miss a gap that needs orbitals or charges to order, or atoms to pair.", "Spin–orbit coupling, which is left out, can open a gap in a partly filled 4d or 5d shell.", "An atomic sphere holds only a third to three quarters of a 4d or 5d ion's spin.", "The remaining notes are on the crystal's structure and ground state.", "r²SCAN+U can choose the wrong magnetic order, or give one to a crystal that really has none."], "caution": "Some of these results are doubtful; see the notes after them.", "values": {"band_gap_eV": 0.0, "sizes_of_the_largest_moments_within_atomic_spheres_μB": {"Ni": 1.74, "Rh": 0.82, "O": 0.25}}, "structure": {"cell": {"a": 7.868}, "sites": [["Sr", "8c", 0.25, 0.25, 0.25], ["Ni", "2a", 0, 0, 0], ["Rh", "6b", 0, 0.5, 0.5], ["O", "12d", 0.25, 0, 0.5], ["O", "12e", 0.2563, 0, 0]], "relaxed_in": "r²SCAN+U (U = 2.4 eV on Ni)", "starting_structure": "a calculated one from the Alexandria database"}, "ground_state": {"method": "r²SCAN+U", "program": "dft", "energy_above_hull_meV_per_atom": 41, "band_gap_eV": 0.0, "magnetic_order": "ferromagnetic"}, "notes_on_the_results": {"notes": ["Those differ slightly, which adds to the error of any difference between the runs, and can by itself fail a check.", "Neither spin has a gap at the Fermi level in HSE06.", "HSE06's state is the lower of two that were found with the d or f orbitals filled differently, by 1 meV per atom.", "HSE06's run for the gap ends with other moments than the ground state's: the net moment per formula unit goes from 8.07 to 7.03 μB.", "The remaining notes are on the crystal's structure and ground state.", "The crystal comes out as a metal with its U, which suits insulators: a U favours moments, and an order of charges or orbitals that would open a gap can be missed.", "The ground state leaves out spin–orbit coupling, which is strong on Rh, and can change or remove the moments, and with them the order and any gap."]}, "run_times": {"this_property": ["HSE06 single point with band energies, 2 runs (20 atoms, 4×4×4 k-mesh, bands at 4 k-points, spin-polarised): 58 to 99 s each on 16 vCPUs.", "PBEsol+U single point, 4 runs (20 atoms, 3×3×3 k-mesh, spin-polarised): 19 s to 1.9 min each on 4 vCPUs (Intel Xeon), summing to 3.8 min.", "PBEsol+U search for the lowest filling of the orbitals (20 atoms, 3×3×3 k-mesh, spin-polarised, light settings): 8.5 min on 4 vCPUs (Intel Xeon).", "PBEsol+U single point, 2 runs (20 atoms, 3×3×3 k-mesh, spin-polarised): 13 to 16 s each on 4 vCPUs (Intel Xeon).", "Together these used 93 vCPU-minutes."]}}